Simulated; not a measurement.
{"film": "amorphous In–Ga–Zn oxide (In:Ga:Zn = 2:1:1)", "defect": "one H in an oxygen vacancy", "method": "Plane-wave PAW DFT in VASP 6.6.1, with the potentials In_d, Ga_d_GW, Zn, O and H, at 450 eV, in a periodic amorphous cell of about 72 metal atoms, made self-consistent at the one k-point (¼, ¼, ¼). Each run begins with a rough one in PBEsol, which in a charged cell gives a BRMIX warning, as it starts from neutral atoms. Every run is a single point at a structure that r²SCAN relaxed in our DFT code, in a cell that a learned potential had quenched. A defect's structure is a minimum from a search about one site. It needn't be the lowest there, nor its charge the stable one. The cell has one defect for about 100 O, and a uniform background cancels any charge. Its O are matched to the perfect film's by the least movement, which also names any vacant site, and a distance from the defect is from the nearest of that site and its H. r²SCAN and LAK are meta-GGAs, and HSE06 is a screened hybrid. A shift is a core electron's binding energy, as XPS sees it, less its element's mean in the perfect cell. An initial-state shift has no hole, and is that of the depth of r²SCAN's 1s level, for the metals too. A shift with the hole comes from the cost in total energy of taking an electron from one atom's O 1s, In 3d, Ga 2p or Zn 2p shell and out of the cell, while the valence electrons relax, without spin, and the atoms and the other core electrons are held. That cost less the 1s level's depth is set against its mean over eight O, or two atoms of that metal, drawn at random from the perfect cell, and the difference is added to the initial-state shift. A defect's cell is aligned with the perfect one on the levels of the half of the atoms that lie furthest from the defect. The atoms described are any hydroxyl's O, the nearest metal to any H on metal and, where electrons are trapped, the nearby metal or pair of metals whose spheres gain most s electrons in r²SCAN. Beside an H, those must also match the metals that hold the electrons in our DFT code. If that leaves no O or no metal, the most changed one is added, which is that within 4 Å whose 1s level the defect moves most, up or down. In, Ga and Zn count as bonded to O within 2.65, 2.35 and 2.5 Å, and to H within 2.45, 2.2 and 2.25, and H to O within 1.3.", "film's_making": "The film is modelled by 8 cubic, periodic and stoichiometric cells of 171 atoms, with no surface and no hydrogen of their own. A learned potential cooled each from a melt, at 10 K/ps from 1,900 to 700 K, at no pressure. r²SCAN relaxed the cells to zero pressure, though a cube keeps a shear stress of about 1 GPa, and aged them: it put a vacancy (neutral, and +2) or a proton at each O, or a hydride beside each metal atom, relaxed, undid that and relaxed again, and kept any form that was over 0.04 eV lower with no O–O or metal–metal bond. A wider search can still find lower ones. A sputtered or ALD film isn't made so, and its structure may differ.", "known_errors": "An initial-state shift can have the wrong sign beside a defect: in our first 450 or so defects, r²SCAN's hole added 0.4 to 1.0 eV at a hydroxyl, and took 0.3 to 1.0 eV from a metal with trapped electrons, 0.2 ± 0.1 from a hydride's metal and 0.1 ± 0.2 from an O beside a vacancy. Beside a charged defect that was alone, with no free carriers, the shifts would be roughly 0.2 eV higher for each positive charge and lower for each negative one, which can be 100% of them, and that isn't added. The few drawn atoms leave the zero of the shifts with a hole unsure by about 0.04 eV, or 8% of a shift of 0.5 eV. In five defects' cells, a cutoff of 600 eV or four k-points moved r²SCAN's shifts by at most 0.01 eV, or 2% of their mean size. Between gases, such shifts were within about 5% of those of PySCF with all electrons, though each metal had only two or three gases. No larger cell was tried, and no second code has repeated a film.", "lab_check": "Against hydroxyls' measured O 1s shifts in eight crystalline hydroxides and oxyhydroxides, r²SCAN's were 14% (0.16 eV) off on average, mostly too small, which passes our bar of 25%. LAK's and HSE06's were 12% off. In amorphous InGaZnO₄, ZnGa₂O₄ and ZnAl₂O₄, seven separations of O 1s from a metal's line, less the same in that metal's own oxide, were 92% (0.23 eV) off in r²SCAN, which misses that bar, though the sources themselves scatter by 0.1 to 0.3 eV. The shifts of metal–metal bonds in GaSe and InSe had the right sign and were 33% too small, but are too few for a test. No shift at a vacancy or a hydride was checked.", "series": "XPS shifts: single H atoms in oxygen vacancies in amorphous In–Ga–Zn oxide (In:Ga:Zn = 2:1:1)", "cell": {"name": "cell 1, site 144", "atoms_with_no_defect": "In36 Ga18 Zn18 O99", "side_Å": 13.07, "film's_density_g/cm³": 6.1}, "charge": "−1", "hydrogen_is": "H on metal", "metals_about_the_vacant_site_in_the_perfect_film": "In3Zn", "atoms_within_4_Å_of_the_defect_or_described_below,_by_their_numbers_in_this_cell,_xyz_in_Å": "the vacant site: 0.30 -0.12 0.27; H 170: 0.00 0.00 0.00; Zn 55: 0.84 0.59 -1.40; In 17: -1.78 -0.79 -0.11; In 20: -0.41 1.34 1.81; O 123: 0.68 -0.27 2.79; In 3: 2.24 -1.89 1.25; O 137: -0.59 1.69 -2.24; O 101: -1.91 -0.11 2.16; O 133: 0.88 -0.81 -2.70; O 88: 1.28 2.53 1.44; O 80: -1.37 2.74 0.49; O 120: 2.49 1.57 -1.19; O 131: -1.98 -1.16 -2.16; O 113: -1.59 -2.67 0.56; O 87: 3.11 -1.48 -0.72; O 127: -3.27 0.59 0.22; Zn 54: -0.47 3.20 -1.05; O 155: 3.31 -0.26 1.99; Zn 57: 1.72 -2.51 -1.87; O 108: 1.38 -3.52 0.02; Zn 68: -1.00 -1.16 3.52; Ga 40: 2.38 0.20 3.50; Ga 39: -0.72 -1.78 -3.50; In 32: 1.91 -3.32 3.75", "about_this_form": ["In r²SCAN this form's highest filled level lies over the conduction edge or within 0.3 eV of it, so in a larger cell the band may take its electrons.", "Its H is bonded as at charge +1, and metals nearby trap the two further electrons. Except in Ga-rich films with no In, such forms nearly always lie over their site's form at +1 in HSE06, even with the Fermi level at the conduction edge."], "atoms": [{"line": "O 1s of atom 127", "is": "the most changed O within 4 Å", "neighbours_(and_how_many_O_each_metal_has)": "Ga at 1.92 Å (6 O), In at 2.01 Å (5 O), In at 2.06 Å (4 O)", "from_the_defect_Å": 3.33, "in_the_perfect_film": "Ga at 1.91 Å (5 O), In at 2.06 Å (5 O), In at 2.09 Å (5 O)", "moved_from_there_Å": 0.16, "initial-state_shift_in_r²SCAN_eV": -0.25, "of_which_the_change_from_the_perfect_film_eV": -0.21, "shift_with_the_hole_eV": {"r²SCAN": -0.1, "LAK": -0.12, "HSE06": -0.09}}, {"line": "Zn 2p of atom 55", "is": "the nearest metal to an H on metal", "neighbours": "O at 1.91, 1.93 and 1.99 Å; H at 1.73 Å; nearest metal Zn at 2.94 Å", "from_the_defect_Å": 1.73, "in_the_perfect_film": "O at 1.92, 1.92, 1.97 and 2.00 Å; nearest metal Zn at 3.00 Å", "moved_from_there_Å": 0.1, "initial-state_shift_in_r²SCAN_eV": 0.65, "of_which_the_change_from_the_perfect_film_eV": 0.87, "shift_with_the_hole_eV": {"r²SCAN": 0.24, "LAK": 0.25, "HSE06": 0.25}}, {"line": "In 3d of atom 32", "is": "a metal with a share of the trapped electrons", "neighbours": "O at 2.11, 2.20, 2.32 and 2.56 Å; nearest metal In at 2.90 Å", "from_the_defect_Å": 4.99, "in_the_perfect_film": "O at 2.06, 2.07, 2.10, 2.14 and 2.47 Å; nearest metal Zn at 3.14 Å", "moved_from_there_Å": 0.12, "s_electrons_gained_in_r²SCAN": 0.18, "initial-state_shift_in_r²SCAN_eV": 0.32, "of_which_the_change_from_the_perfect_film_eV": 0.2, "shift_with_the_hole_eV": {"r²SCAN": -0.35, "LAK": -0.34, "HSE06": -0.39}}, {"line": "In 3d of atom 3", "is": "a metal with a share of the trapped electrons", "neighbours": "O at 2.09, 2.20, 2.21 and 2.30 Å; nearest metal In at 2.90 Å", "from_the_defect_Å": 2.8, "in_the_perfect_film": "O at 2.11, 2.12, 2.17, 2.22 and 2.22 Å; nearest metal Zn at 3.06 Å", "moved_from_there_Å": 0.6, "s_electrons_gained_in_r²SCAN": 0.1, "initial-state_shift_in_r²SCAN_eV": 0.45, "of_which_the_change_from_the_perfect_film_eV": 0.41, "shift_with_the_hole_eV": {"r²SCAN": -0.14, "LAK": -0.15, "HSE06": -0.17}}], "other_atoms_within_4_Å": {"columns": "the atom (and its neighbours), its distance from the defect in Å, its initial-state shift in r²SCAN, and the change in that from the perfect film, in eV", "rows": ["In 17 (4 O and 1 H, was 5 O) 1.95 0.27 0.30", "In 20 (5 O and 1 H, was 5 O) 2.24 -0.04 -0.14", "O 123 (InGaZn, was In2Zn) 2.56 -0.25 -0.04", "O 137 (GaZn2) 2.87 -0.23 0.00", "O 101 (In2GaZn) 2.89 -0.27 -0.14", "O 133 (InGaZn2) 2.95 -0.14 0.13", "O 88 (In2Ga) 3.05 -0.15 0.03", "O 80 (InGaZn) 3.10 -0.01 -0.06", "O 120 (In3Zn) 3.12 0.08 0.13", "O 131 (In2Ga) 3.15 -0.16 0.04", "O 113 (In3) 3.16 -0.31 0.12", "O 87 (In2Zn2) 3.27 -0.12 0.04", "Zn 54 (3 O) 3.40 0.57 0.15", "O 155 (In2Ga) 3.47 -0.31 -0.18", "Zn 57 (5 O) 3.51 -0.14 0.07", "O 108 (In2GaZn) 3.58 0.28 0.05", "Zn 68 (4 O) 3.65 -0.16 0.30", "Ga 40 (4 O) 3.86 -0.17 -0.24", "Ga 39 (6 O) 3.99 0.02 0.14"]}, "initial-state_shifts_in_r²SCAN_of_the_cell's_98_O": {"mean_change_from_the_perfect_film_of_the_13_within_4_Å_eV": -0.01, "greatest_eV": {"here": 0.94, "at_the_same_sites_in_the_perfect_film": 1.03}, "number_over_+0.8_eV": {"here": 1, "at_the_same_sites_in_the_perfect_film": 1}}, "rough_addition_to_the_shifts_beside_the_defect_if_it_were_alone,_with_no_background_or_free_carriers,_as_a_point_charge_in_the_film's_calculated_static_permittivity_eV": -0.19, "mean_seconds_for_one_hole_on_16_vCPUs,_with_the_last_two_starting_from_r²SCAN's_orbitals": {"the start in PBEsol": 280, "r²SCAN": 454, "LAK": 662, "HSE06": 2962}, "run_times": ["r²SCAN ground state, with core levels and field gradients, in VASP, 2 runs (171 atoms): 657 to 897 s each on 16 vCPUs (AMD EPYC).", "single points with a core hole in r²SCAN, then LAK, then HSE06, in VASP, 4 runs (171 atoms): 3,697 to 4,739 s each on 16 vCPUs (AMD EPYC, Intel Xeon).", "LAK ground state, with core levels and field gradients, in VASP (171 atoms): 744 s on 16 vCPUs (Intel Xeon).", "HSE06 ground state, with core levels and field gradients, in VASP (171 atoms): 2,589 s on 16 vCPUs (Intel Xeon)."]}